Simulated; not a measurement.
{"conductor": "Re (hcp)", "space_group": "P6_3/mmc (194)", "shape": "a free-standing (0001) film", "atoms_in_the_bare_cut's_repeat": "Re22", "nominal_thickness_nm_at_r²SCAN's_lattice": 4.91, "series": ["The (0001) films of Re (hcp)"], "about": "The ballistic conductance counts the channels that are open along the current, with the atoms at rest. It's the most that this perfect periodic structure could pass, with ideal contacts, and isn't a resistivity: a real line conducts far less once it's longer than a mean free path, and roughness can scatter its surface's states most.", "method": "Plane-wave PAW DFT in VASP, in r²SCAN, PBEsol, RPBE and PBEsol+SOC, at 450 eV, with the datasets Re, about 15 Å of vacuum and no dipole correction. The structure is r²SCAN's, and in PBEsol and RPBE it's scaled evenly to that method's own bulk volume, without being relaxed again. PBEsol+SOC adds spin–orbit coupling to PBEsol's converged potential, without further self-consistency. The self-consistent run, which gives the work function, has a Gaussian smearing of 0.06 eV, and k-points that span 60 Å or more. In its fixed potential we took the bands and their slopes at 114 k-points in r²SCAN. Our own script then continued each level linearly across its cell of that mesh, found the chemical potential at 300 K, and averaged the number of open channels over the electrons' energies. The bulk's values are calculated likewise, along the same direction. The nominal thickness is that of a layer that holds the conductor's atoms at the bulk's mean volume for an atom. The excess energy is at 0 K, over as much of the bulk crystal as its atoms make. 1 fΩ m² is 10⁻¹⁵ Ω m², and one quantum is 77.5 µS.", "structure_found_by": "It's a flat cut through the crystal. It keeps r²SCAN's bulk lattice along its plane, in the shortest repeat. PBEsol relaxed all its atoms, both as cut and from a shaken start with no symmetry. The shaken one ended no lower, to within 7 meV, so r²SCAN then relaxed the other. Longer repeats and other packings weren't searched, so it needn't be the lowest form, and a real film might reconstruct or break up. r²SCAN's relaxation has 0.1 eV of smearing, and k-points that span 40 Å or more. With those it also tried a start with parallel moments and one with mixed signs. No moment of 0.1 μB stayed that lowers the cell by 3 meV, so the final runs start with no spin.", "tests": "Our sums gave free electrons' exact conductance within 1% in one, two and three dimensions, but they can miscount at a node or a small gap, usually upwards, unless the mesh there is very fine. Several metals' bulk conductances are within about 1% of those that a second code, our DFT code, gave by another method, and CoSi's and CuAl2's within 3%. A finer mesh moved most tested bulks' by at most about 1%. In seven films, of Cu, Ru, Mo, NiAl, MoP, CoSi and NbAs, a cutoff of 600 eV, 5 Å more vacuum, denser k-points or a finer mesh for the bands moved r²SCAN's conductance by at most 1.1%, its excess energy by 0.4% and its work function by 0.03 eV (0.7%). ", "lab_check": "The conductance hasn't been checked against measurements. The work functions missed our check, on 24 clean faces of ten elements, in films of 1.5 nm or more, against Derry, Kern and Worth's recommended values (as arXiv:1902.07811 quotes them). On average r²SCAN's were 0.28 eV (5.9%) off, PBEsol's 0.20 eV (4.2%) and RPBE's 0.41 eV (8.7%), mostly too low, where our mark was 5%. Their changes between faces were 38 to 43% off, against a mark of 35%, though about 89% had the right sign.", "doubts": ["Some of these results are doubtful; see the notes after them."], "results": {"r²SCAN": {"ballistic_conductance_along": {"[11-20]": {"in_quanta_of_2e2_over_h_per_nm_of_width": 63.0, "per_area_of_the_cross_section_per_fOhm_m2": 0.994, "the_bulk's_per_fOhm_m2": 1.11, "over_the_bulk's": 0.895, "quanta_with_the_chemical_potential_shifted_by_eV": {"-0.2": 76.1, "-0.1": 67.7, "+0.1": 60.8, "+0.2": 61.2}, "conductivity_over_the_bulk's_if_all_states_had_one_lifetime": 0.873}, "[1-100]": {"in_quanta_of_2e2_over_h_per_nm_of_width": 63.7, "per_area_of_the_cross_section_per_fOhm_m2": 1.01, "the_bulk's_per_fOhm_m2": 1.11, "over_the_bulk's": 0.904, "quanta_with_the_chemical_potential_shifted_by_eV": {"-0.2": 75.2, "-0.1": 67.6, "+0.1": 61.7, "+0.2": 62.3}, "conductivity_over_the_bulk's_if_all_states_had_one_lifetime": 0.873}}, "density_of_states_at_the_chemical_potential_per_eV_and_atom_of_the_conductor": 0.646, "the_bulk's_density_of_states": 0.708, "work_function_eV": 4.96, "excess_energy_eV_per_atom": 0.102, "excess_energy_per_nominal_surface_J_m2": 2.74}, "PBEsol": {"lengths_scaled_by": 0.9967, "ballistic_conductance_along": {"[11-20]": {"in_quanta_of_2e2_over_h_per_nm_of_width": 65.8, "per_area_of_the_cross_section_per_fOhm_m2": 1.04, "the_bulk's_per_fOhm_m2": 1.16, "over_the_bulk's": 0.901, "quanta_with_the_chemical_potential_shifted_by_eV": {"-0.2": 78.8, "-0.1": 70.2, "+0.1": 64.0, "+0.2": 64.0}, "conductivity_over_the_bulk's_if_all_states_had_one_lifetime": 0.884}, "[1-100]": {"in_quanta_of_2e2_over_h_per_nm_of_width": 66.4, "per_area_of_the_cross_section_per_fOhm_m2": 1.05, "the_bulk's_per_fOhm_m2": 1.16, "over_the_bulk's": 0.909, "quanta_with_the_chemical_potential_shifted_by_eV": {"-0.2": 78.0, "-0.1": 70.2, "+0.1": 64.8, "+0.2": 65.2}, "conductivity_over_the_bulk's_if_all_states_had_one_lifetime": 0.884}}, "density_of_states_at_the_chemical_potential_per_eV_and_atom_of_the_conductor": 0.692, "the_bulk's_density_of_states": 0.742, "work_function_eV": 5.03, "excess_energy_eV_per_atom": 0.111, "excess_energy_per_nominal_surface_J_m2": 2.98}, "RPBE": {"lengths_scaled_by": 1.0086, "ballistic_conductance_along": {"[11-20]": {"in_quanta_of_2e2_over_h_per_nm_of_width": 63.4, "per_area_of_the_cross_section_per_fOhm_m2": 0.993, "the_bulk's_per_fOhm_m2": 1.1, "over_the_bulk's": 0.902, "quanta_with_the_chemical_potential_shifted_by_eV": {"-0.2": 77.6, "-0.1": 69.2, "+0.1": 61.6, "+0.2": 61.7}, "conductivity_over_the_bulk's_if_all_states_had_one_lifetime": 0.874}, "[1-100]": {"in_quanta_of_2e2_over_h_per_nm_of_width": 64.0, "per_area_of_the_cross_section_per_fOhm_m2": 1.0, "the_bulk's_per_fOhm_m2": 1.1, "over_the_bulk's": 0.909, "quanta_with_the_chemical_potential_shifted_by_eV": {"-0.2": 76.8, "-0.1": 68.9, "+0.1": 62.3, "+0.2": 62.9}, "conductivity_over_the_bulk's_if_all_states_had_one_lifetime": 0.874}}, "density_of_states_at_the_chemical_potential_per_eV_and_atom_of_the_conductor": 0.719, "the_bulk's_density_of_states": 0.775, "work_function_eV": 4.76, "excess_energy_eV_per_atom": 0.092, "excess_energy_per_nominal_surface_J_m2": 2.42}, "PBEsol+SOC": {"lengths_scaled_by": 0.9967, "ballistic_conductance_along": {"[11-20]": {"in_quanta_of_2e2_over_h_per_nm_of_width": 59.9, "per_area_of_the_cross_section_per_fOhm_m2": 0.948, "the_bulk's_per_fOhm_m2": 0.973, "over_the_bulk's": 0.975, "quanta_with_the_chemical_potential_shifted_by_eV": {"-0.2": 73.1, "-0.1": 65.3, "+0.1": 56.8, "+0.2": 56.7}, "conductivity_over_the_bulk's_if_all_states_had_one_lifetime": 0.949}, "[1-100]": {"in_quanta_of_2e2_over_h_per_nm_of_width": 59.8, "per_area_of_the_cross_section_per_fOhm_m2": 0.947, "the_bulk's_per_fOhm_m2": 0.974, "over_the_bulk's": 0.973, "quanta_with_the_chemical_potential_shifted_by_eV": {"-0.2": 71.8, "-0.1": 64.8, "+0.1": 57.0, "+0.2": 57.5}, "conductivity_over_the_bulk's_if_all_states_had_one_lifetime": 0.949}}, "density_of_states_at_the_chemical_potential_per_eV_and_atom_of_the_conductor": 0.637, "the_bulk's_density_of_states": 0.667}}, "agreement_on_the_conductance_per_area": {"[11-20]": {"range_across_methods_as_percent_of_their_mean": 9, "it_is": "within 3% of the bulk's in at least one method"}, "[1-100]": {"range_across_methods_as_percent_of_their_mean": 10, "it_is": "within 3% of the bulk's in at least one method"}}, "inside_the_film": {"about": "In r²SCAN. The shares of the conductance along [11-20] weigh each state by its projections on the atoms' spheres, which favour d orbitals.", "layers": 22, "spacings_of_the_top_layers_in_the_bulk_and_here_A": [[2.231, 2.085], [2.231, 2.321], [2.231, 2.162]], "percent_of_the_conductance_by_layer_from_the_top": [["Re", 5.5], ["Re", 3.6], ["Re", 4.5], ["Re", 4.3], ["Re", 4.7], ["Re", 4.4], ["Re", 4.6], ["Re", 4.5], ["Re", 4.6], ["Re", 4.6], ["Re", 4.6], ["Re", 4.6], ["Re", 4.6], ["Re", 4.6], ["Re", 4.6], ["Re", 4.7], ["Re", 4.4], ["Re", 4.7], ["Re", 4.3], ["Re", 4.5], ["Re", 3.7], ["Re", 5.5]], "surface_states": {"about": "States with over three quarters of their weight within 5 Å of the outermost atoms. We haven't tested which of them are topological.", "percent_of_the_conductance": 3, "percent_of_the_atoms_that_lie_there": 27}}, "structure_in_r²SCAN": {"repeat_A": [[2.7583, 0.0, 0.0], [1.3791, 2.3887, 0.0]], "currents'_directions": {"[11-20]": [1.0, 0.0, 0.0], "[1-100]": [0.0, -1.0, 0.0]}, "atoms_A": [["Re", 2.758, 1.592, 7.604], ["Re", 1.379, 0.796, 9.689], ["Re", 2.758, 1.592, 12.01], ["Re", 1.379, 0.796, 14.172], ["Re", 2.758, 1.592, 16.467], ["Re", 1.379, 0.796, 18.647], ["Re", 2.758, 1.592, 20.928], ["Re", 1.379, 0.796, 23.118], ["Re", 2.758, 1.592, 25.389], ["Re", 1.379, 0.796, 27.585], ["Re", 2.758, 1.592, 29.85], ["Re", 1.379, 0.796, 32.05], ["Re", 2.758, 1.592, 34.315], ["Re", 1.379, 0.796, 36.511], ["Re", 2.758, 1.592, 38.782], ["Re", 1.379, 0.796, 40.972], ["Re", 2.758, 1.592, 43.253], ["Re", 1.379, 0.796, 45.433], ["Re", 2.758, 1.592, 47.728], ["Re", 1.379, 0.796, 49.89], ["Re", 2.758, 1.592, 52.211], ["Re", 1.379, 0.796, 54.296]]}, "notes_on_the_results": {"doubts": ["A start with moments didn't settle or gave no result, so a lower magnetic state may be missed.", "In RPBE the density hadn't fully settled after three restarts, which can move the work function by tenths of an eV."]}, "run_times": ["r²SCAN relaxation of a bulk crystal, in VASP, 2 runs (2 atoms): 23 to 32 s each on 16 vCPUs (AMD EPYC).", "r²SCAN bands of a bulk crystal, in VASP (2 atoms): 216 s on 16 vCPUs (AMD EPYC).", "PBEsol relaxation of a bulk crystal, in VASP, 2 runs (2 atoms): 10 to 29 s each on 16 vCPUs (AMD EPYC).", "PBEsol bands of a bulk crystal, in VASP (2 atoms): 91 s on 16 vCPUs (Intel Xeon).", "RPBE relaxation of a bulk crystal, in VASP, 2 runs (2 atoms): 10 to 31 s each on 16 vCPUs (AMD EPYC, Intel Xeon).", "RPBE bands of a bulk crystal, in VASP (2 atoms): 67 s on 16 vCPUs (AMD EPYC).", "PBEsol bands with spin–orbit coupling of a bulk crystal, in VASP (2 atoms): 320 s on 16 vCPUs (Intel Xeon).", "PBEsol relaxation of a film, in VASP, 2 runs (22 atoms): 2,183 to 8,995 s each on 16 vCPUs (AMD EPYC).", "r²SCAN relaxation of a film, in VASP (22 atoms): 11,591 s on 16 vCPUs (AMD EPYC).", "single point or bands in VASP, with no result as it passed its time limit: 43,204 s on 16 vCPUs (AMD EPYC).", "r²SCAN single point of a film, in VASP (22 atoms): 18,381 s on 32 vCPUs (Intel Xeon).", "r²SCAN single point of a film, in VASP, 2 runs (22 atoms): 19,378 to 27,442 s each on 16 vCPUs (Intel Xeon).", "r²SCAN bands of a film, in VASP (22 atoms): 9,316 s on 16 vCPUs (AMD EPYC).", "r²SCAN single point of a bulk crystal, in VASP (2 atoms): 23 s on 16 vCPUs (Intel Xeon).", "PBEsol bands of a film, in VASP (22 atoms): 3,084 s on 16 vCPUs (Intel Xeon).", "PBEsol single point of a bulk crystal, in VASP (2 atoms): 15 s on 16 vCPUs (Intel Xeon).", "RPBE bands of a film, in VASP (22 atoms): 5,216 s on 16 vCPUs (Intel Xeon).", "RPBE single point of a bulk crystal, in VASP (2 atoms): 13 s on 16 vCPUs (AMD EPYC).", "PBEsol bands with spin–orbit coupling of a film, in VASP (22 atoms): 9,008 s on 16 vCPUs (AMD EPYC)."]}